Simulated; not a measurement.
{"formula": "SnS2", "space_group": "I-42d", "property": "refractive index and optical absorption", "method": {"name": "r²SCAN+rVV10 by independent particles, moved to HSE06's gap, without excitons, local fields, phonons or spin–orbit coupling", "program": "dft", "known_error": "In our tests on 54 crystals with direct gaps over 1.2 eV, it missed the refractive index measured below the gap by 3% on average, while Abbe numbers were about a quarter too high, and absorption near the edge was often only half the measured."}, "notes": ["The onsets share the error of HSE06's gap. In our tests on 150 semiconductors to which it gave 1 to 4 eV, HSE06 missed the measured gap by 0.3 eV on average, and was up to about 1 eV too narrow in ionic ones.", "The remaining notes are on the crystal's structure and ground state.", "The gap in r²SCAN+rVV10 is typically 20 to 30% too narrow, by our tests."], "structure": {"cell": {"a": 5.611, "c": 10.301}, "sites": [["Sn", "4a", 0, 0, 0], ["S", "8d", 0.2629, 0.25, 0.125]], "relaxed_in": "r²SCAN+rVV10", "starting_structure": "a calculated one from the Open Quantum Materials Database"}, "values": {"refractive_index_at_long_wavelengths": 2.39, "electronic_permittivity": 5.7, "refractive_index_at_589_nm": 2.55, "refractive_index_at_589_nm_by_polarisation": {"across c": 2.55, "along c": 2.54}, "birefringence_at_long_wavelengths": 0.03, "birefringence_at_589_nm": 0.018, "abbe_number": 10, "onset_of_direct_absorption_at_1_per_μm_eV": 2.87, "onset_above_band_gap_eV": 0.08, "onset_of_direct_absorption_at_10_per_μm_eV": 3.41, "direct_absorption_at_589_nm_per_μm": 0, "efficiency_of_an_ideal_solar_cell_0.5_μm_thick_by_direct_absorption_percent": 6.2}, "measured": ["Measured on SnS2 (P-3m1): electronic permittivity 5.7 (along c).", "Measured on SnS2 (P-3m1): electronic permittivity 7.6 (in the basal plane).", "Measured on SnS2 (P-3m1): electronic permittivity 7.6 (in the basal plane, infrared reflectivity).", "Measured on SnS2 (P-3m1): refractive index 2.16 (at 589 nm, least principal value).", "Measured on SnS2 (P-3m1): refractive index 2.85 (in the basal plane).", "Measured on SnS2 (P-3m1): refractive index 2.16 (along c).", "Measured on SnS2 (CdI2 type, P-3m1): refractive index 2.72 (single crystal, at 2100 nm, in the basal plane, 300 K, reflectivity).", "Measured on SnS2 (CdI2 type, P-3m1): size of the birefringence 0.69 (single crystal, at 690 nm)."], "ground_state": {"method": "r²SCAN+rVV10", "program": "dft", "energy_above_hull_meV_per_atom": 108, "magnetic_order": "none"}, "notes_on_the_results": {"notes": ["Every transition is moved up by 0.65 eV, which makes the least direct gap 2.79 eV, as in HSE06. That is also its band gap.", "The transition across r²SCAN+rVV10's least direct gap, at Γ, is allowed: its Kane energy 2|p|²/m is 2.21 eV, as a mean over polarisations (0.00 across c and 6.6 along c).", "Some polarisation reaches 1 per μm at 2.80 eV, and at 2.96 eV all of them do, a spread of 0.16 eV. By axis, it is first reached at 2.96 eV across c and 2.80 eV along c.", "Up to 10 eV, the mean ε₂, smoothed by 0.1 eV, has peaks of 5.8 at 3.8 eV and 9.7 at 6.2 eV.", "Sunlight (AM1.5G) offers 3.2 mA/cm² above the band gap of 2.79 eV, of which a film 500 nm thick on a mirror, with no reflection at its front, absorbs 2.7. With only the radiative loss of a perfect absorber with that gap, a film's efficiency would be 6.2%.", "The remaining notes are on the crystal's structure and ground state.", "The crystal lies 108 meV per atom above another structure of this formula, a measured one (COD 7038079) in space group P-3m1."]}, "run_times": {"this_property": ["HSE06 single point with band energies (6 atoms, 75 k-points, bands at 6 k-points): 14 s on 16 vCPUs (AMD EPYC).", "r²SCAN+rVV10 single point with independent-particle optics (6 atoms, 5×5×5 k-mesh, 56 bands, k·p interpolation between the k-points): 36 s on 4 vCPUs (Intel Xeon).", "r²SCAN+rVV10 single point with independent-particle optics (6 atoms, 5×5×5 k-mesh, 1 k-point for the optics, 12 empty bands): 16 s on 4 vCPUs (Intel Xeon).", "Together these used 7.2 vCPU-minutes."]}}